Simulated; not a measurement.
{"stack_from_the_bottom_up": "C54 TiSi2(001) | Si-terminated NiSi2(111)", "subject": "The electrical resistance and the adhesion of a clean, sharp join of two conductors, as at the floor of a via in a chip's wiring.", "series": ["Sharp joins with C54 TiSi2(001) (what changes is the other conductor, and with it the match of the lattices)", "Sharp joins with Si-terminated NiSi2(111) (what changes is the other conductor, and with it the match of the lattices)"], "method": {"structure": "Plane-wave PAW r²SCAN in our DFT code, at 0 K, with a smooth cutoff centred on 480 eV and no spin–orbit coupling. The slab has 249 atoms and 144 Å², with vacuum beyond it and a dipole correction. Its crystals share one plane lattice, at which each bulk was relaxed along the normal. Each lead's outer planes keep that bulk's spacing, and the upper ones move as one block. The rest was relaxed with 8 k-points in the plane and 0.2 eV of Gaussian smearing, without spin.", "search": "The learned potentials PET-MAD-XS and PET-MAD proposed forms, in 450 relaxations and short anneals. Those varied each crystal's translation and twin, and the number of each lead's atoms at its face (by whole formula units), which come from or go to its bulk. 2 of 2 independent searches ended within 0.01 J/m² of PET-MAD's lowest. r²SCAN relaxed 7 forms, and the lowest that kept both leads' crystals whole is given. The faces, their terminations and orientation, and the repeat were chosen, and not searched. The interfaces were kept sharp, so mixing and reaction weren't tried.", "resistance": "Landauer transmission at zero bias between two semi-infinite perfect crystals, from plane-wave PAW DFT in our DFT code, in r²SCAN, PBEsol and LAK (the meta-GGA of Lebeda, Aschebrock and Kümmel), all on one structure. The junction's potential comes from a slab of 450 atoms, with about 15 Å or more of each crystal, k-points that span 38 Å or more, a Gaussian smearing of 0.1 eV and no search for lower electronic states. Each crystal's potential comes from a bulk run of its own. The plane waves fade out smoothly around 480 eV in r²SCAN, 360 eV in PBEsol and 570 eV in LAK. The conductance per area, G, is averaged over the electrons' energies at 300 K, with the atoms at rest, and is summed over 52 inequivalent k-points in r²SCAN, on a fixed mesh of 10×10. With G₁ and G₂ the perfect crystals' ballistic conductances, the specific resistance is 1/G − (1/G₁ + 1/G₂)/2, a formula that takes the arriving electrons' directions to be randomised. 1 fΩ m² is 10⁻¹⁵ Ω m².", "adhesion": "The work of adhesion parts two materials. A bare lead is left with a perfect, pure face, for which any atoms come from or go to its bulk. Each half keeps the stack's plane lattice, and was shaken and relaxed by r²SCAN, with no search for reconstructions. The energies are single points with 12 k-points and 0.15 eV of smearing, extrapolated to none, each with a search for lower electronic states, which tries other magnetic orders in r²SCAN only. PBEsol and RPBE use r²SCAN's structures, scaled evenly to their own mean volume of the two leads."}, "checks_and_errors": {"resistance": "This method missed its lab check. On sharp joins of 27 pairs of elemental metals, the main method differed from the resistances measured in cold, mostly sputtered multilayers by a factor of 1.8 on average, with 16 too high, and several off by over threefold. A magnet counted by a quarter of the sum of its two spins' resistances. Without the 4 pairs that mix most in those samples the mean factor was 1.6. Where two pairs' measurements differ by over 75%, it ordered them rightly 83% of the time. Through a layer of h-BN it was many orders of magnitude under the one measurement, whose transferred sheet may not have been in clean contact. We found no usable measurement for a conducting liner, a residue or a compound's join. As a second code, SIESTA with TBtrans repeated 88 of our smaller junctions in PBEsol, on the same structures and by the same formula. Of those, 53 had a liner or residue, and 81 were drawn at random. It gave no result on 2 more. It hadn't finished 2 more. Our DFT code's whole resistance differed from SIESTA's by a median 1.9%, and by at most 17%.", "adhesion": "Works of adhesion missed our lab check, on 12 similar pairs, nearly all with Cu. Clean cells at 0 K differed from the measurements, most of which were made hot, by 99% of their size on average (10 too high).", "our_tests_of_these_stacks": "In 12 stacks, longer leads with refined k-points moved the resistance by under 4%, but by 9% through graphene. In eight, denser k-points moved the work by under 1%. Relaxing 4 Å more of each lead moved the work by up to 3%, and the resistance by up to 4% in six joins and by 5, 9 and 21% through three crystalline films. In 12 joins drawn at random, a search of twice the effort from another seed found a form over 0.01 J/m² lower once, by 0.02 J/m². Another orientation can change both values far more. ", "limits": "A real join is often rough, mixed or contaminated. A small repeat has no widely spaced misfit dislocations, and fixes the crystals' orientation and strain."}, "layers_in_r²SCAN": {"lower TiSi2": {"crystal": "C54", "axes_of_its_indices_A": [4.8, 8.2, 8.5], "surface_cells": 7, "principal_strains_in_the_plane_percent": [2.5, 2.2], "strain_along_the_normal_percent": -0.6}, "upper NiSi2": {"crystal": "fluorite", "surface_cells": 12, "principal_strains_in_the_plane_percent": [-2.1, -2.4], "strain_along_the_normal_percent": 1.7, "least_angle_between_its_closest_rows_and_those_of_the_crystal_below_deg": 18}, "atoms_added_to_the_lower_and_the_upper_lead's_perfect_face": [0, 0]}, "resistance": {"by_method": {"r²SCAN": {"specific_resistance_fOhm_m2": 2.79, "conductance_per_fOhm_m2": 0.2194, "perfect_crystal's_ballistic_conductance_per_fOhm_m2": {"lower TiSi2": 0.506, "upper NiSi2": 0.642}, "percent_of_channels_reflected": {"lower TiSi2": 56.7, "upper NiSi2": 65.8}, "percent_that_must_reflect_for_want_of_a_channel_at_the_same_wavevector_of_this_cell": {"lower TiSi2": 4.0, "upper NiSi2": 24.0}, "change_in_the_resistance_on_every_other_k_point_percent": -4.3}, "PBEsol": {"specific_resistance_fOhm_m2": 2.69, "conductance_per_fOhm_m2": 0.2262, "perfect_crystal's_ballistic_conductance_per_fOhm_m2": {"lower TiSi2": 0.511, "upper NiSi2": 0.668}, "percent_of_channels_reflected": {"lower TiSi2": 55.7, "upper NiSi2": 66.1}, "percent_that_must_reflect_for_want_of_a_channel_at_the_same_wavevector_of_this_cell": {"lower TiSi2": 3.0, "upper NiSi2": 26.0}, "change_in_the_resistance_on_every_other_k_point_percent": -5.2}, "LAK": {"specific_resistance_fOhm_m2": 2.91, "conductance_per_fOhm_m2": 0.2127, "perfect_crystal's_ballistic_conductance_per_fOhm_m2": {"lower TiSi2": 0.51, "upper NiSi2": 0.617}, "percent_of_channels_reflected": {"lower TiSi2": 58.3, "upper NiSi2": 65.5}, "percent_that_must_reflect_for_want_of_a_channel_at_the_same_wavevector_of_this_cell": {"lower TiSi2": 5.0, "upper NiSi2": 21.0}, "change_in_the_resistance_on_every_other_k_point_percent": -1.8}}, "range_across_methods_as_percent_of_their_mean": 7.8, "what_it_adds_to_a_via_of_10_by_10_nm_in_r²SCAN_ohm": 27.9, "specific_resistance_if_the_join_scattered_every_electron_at_random_from_r²SCAN's_leads_fOhm_m2": 1.77}, "adhesion": {"lower TiSi2 | upper NiSi2": {"work_of_adhesion_J_m2": {"r²SCAN": 1.93, "PBEsol": 2.17, "RPBE": 1.55}, "work_functions_of_the_parted_faces_in_r²SCAN_eV": {"lower half": 3.68, "upper half": 4.49}}}, "other_low_forms": [{"r²SCAN_energy_over_the_given_form_J_m2": 0.005, "r²SCAN_specific_resistance_fOhm_m2": 2.86}], "with_copper_for_comparison": {"Cu(111) | C54 TiSi2(001)": {"specific_resistance_fOhm_m2": {"r²SCAN": 1.87, "PBEsol": 1.87, "LAK": 1.88}, "work_of_adhesion_J_m2": {"r²SCAN": 2.52, "PBEsol": 2.77, "RPBE": 1.93}}}, "bonds_and_charges_in_r²SCAN": {"lower TiSi2 | upper NiSi2": {"spacing_of_the_two_first_layers_A": 2.07, "their_ranges_of_heights_A": [0.58, 0.46], "pairs_of_the_two_materials": {"Si-Si": {"shortest_A": 2.31, "within_2.66_A": {"per_nm2": 9.7, "mean_A": 2.45}}, "Si-Ni": {"shortest_A": 2.6, "within_2.89_A": {"per_nm2": 1.4, "mean_A": 2.68}}, "Ti-Si": {"shortest_A": 2.45, "within_3.07_A": {"per_nm2": 7.6, "mean_A": 2.69}}, "Ti-Ni": {"shortest_A": 2.9, "within_3.3_A": {"per_nm2": 3.5, "mean_A": 3.04}}}, "atoms_at_the_interface": {"lower TiSi2": {"Si": {"atoms": 14, "mean_bader_charge_e": -0.46}, "Ti": {"atoms": 7, "mean_bader_charge_e": 1.29}}, "upper NiSi2": {"Si": {"atoms": 12, "mean_bader_charge_e": 0.17}}}}, "the leads' deeper relaxed planes": {"lower TiSi2": {"Si": {"atoms": 28, "mean_bader_charge_e": -0.62}, "Ti": {"atoms": 14, "mean_bader_charge_e": 1.26}}, "upper NiSi2": {"Si": {"atoms": 36, "mean_bader_charge_e": 0.58}, "Ni": {"atoms": 12, "mean_bader_charge_e": -1.13}}}, "net_bader_charge_e_per_nm2": {"lower TiSi2": 1.9, "upper NiSi2": -1.9}}, "structure": {"about": "The relaxed slab. Its first 42 atoms and its next 72 are perfect crystal, which the lower and the upper lead continue.", "cell_A": [[12.8821, 0.0, 0.0], [6.4289, 11.1864, 0.0], [0.0, 0.0, 36.0]], "atoms_A": [["Si", 14.747, 5.333, 8.618], ["Si", 13.822, 10.127, 8.618], ["Si", 6.468, 3.735, 8.618], ["Si", 5.542, 8.529, 8.618], ["Si", 11.07, 2.137, 8.618], ["Si", 10.145, 6.931, 8.618], ["Si", 2.79, 0.539, 8.618], ["Si", 13.769, 2.658, 8.618], ["Si", 12.844, 7.452, 8.618], ["Si", 5.489, 1.059, 8.618], ["Si", 4.564, 5.854, 8.618], ["Si", 16.521, 10.648, 8.618], ["Si", 9.166, 4.256, 8.618], ["Si", 8.241, 9.05, 8.618], ["Ti", 11.957, 4.794, 8.618], ["Ti", 11.031, 9.588, 8.618], ["Ti", 3.677, 3.196, 8.618], ["Ti", 15.634, 7.99, 8.618], ["Ti", 8.28, 1.598, 8.618], ["Ti", 7.354, 6.392, 8.618], ["Ti", 0.0, 0.0, 8.618], ["Si", 2.725, 4.256, 6.5], ["Si", 14.682, 9.05, 6.5], ["Si", 7.328, 2.658, 6.5], ["Si", 6.402, 7.452, 6.5], ["Si", 11.93, 1.059, 6.5], ["Si", 11.005, 5.854, 6.5], ["Si", 10.08, 10.648, 6.5], ["Si", 12.909, 3.735, 6.5], ["Si", 11.983, 8.529, 6.5], ["Si", 4.629, 2.137, 6.5], ["Si", 16.586, 6.931, 6.5], ["Si", 9.231, 0.539, 6.5], ["Si", 8.306, 5.333, 6.5], ["Si", 7.381, 10.127, 6.5], ["Ti", 13.795, 6.392, 6.5], ["Ti", 6.441, 0.0, 6.5], ["Ti", 5.516, 4.794, 6.5], ["Ti", 17.472, 9.588, 6.5], ["Ti", 10.118, 3.196, 6.5], ["Ti", 9.193, 7.99, 6.5], ["Ti", 1.839, 1.598, 6.5], ["Si", 12.001, 3.47, 23.373], ["Si", 2.342, 1.606, 23.373], ["Si", 11.993, 10.928, 23.373], ["Si", 15.216, 9.063, 23.373], ["Si", 5.556, 7.199, 23.373], ["Si", 8.779, 5.334, 23.373], ["Si", 8.783, 1.606, 23.373], ["Si", 18.434, 10.928, 23.373], ["Si", 8.775, 9.063, 23.373], ["Si", 11.997, 7.199, 23.373], ["Si", 15.22, 5.334, 23.373], ["Si", 5.56, 3.47, 23.373], ["Ni", 13.07, 5.335, 24.195], ["Ni", 3.411, 3.471, 24.195], ["Ni", 6.633, 1.606, 24.195], ["Ni", 16.285, 10.928, 24.195], ["Ni", 6.625, 9.064, 24.195], ["Ni", 9.848, 7.2, 24.195], ["Ni", 9.852, 3.471, 24.195], ["Ni", 13.074, 1.606, 24.195], ["Ni", 9.844, 10.928, 24.195], ["Ni", 13.066, 9.064, 24.195], ["Ni", 16.289, 7.2, 24.195], ["Ni", 6.629, 5.335, 24.195], ["Si", 14.144, 3.472, 25.017], ["Si", 4.484, 1.607, 25.017], ["Si", 14.136, 10.929, 25.017], ["Si", 17.358, 9.065, 25.017], ["Si", 7.699, 7.201, 25.017], ["Si", 10.921, 5.336, 25.017], ["Si", 10.925, 1.607, 25.017], ["Si", 7.695, 10.929, 25.017], ["Si", 10.917, 9.065, 25.017], ["Si", 14.14, 7.201, 25.017], ["Si", 4.48, 5.336, 25.017], ["Si", 7.703, 3.472, 25.017], ["Si", 9.849, 3.472, 26.536], ["Si", 13.072, 1.608, 26.536], ["Si", 9.841, 10.93, 26.536], ["Si", 13.064, 9.065, 26.536], ["Si", 16.286, 7.201, 26.536], ["Si", 6.627, 5.336, 26.536], ["Si", 6.631, 1.608, 26.536], ["Si", 16.282, 10.93, 26.536], ["Si", 6.623, 9.065, 26.536], ["Si", 9.845, 7.201, 26.536], ["Si", 13.068, 5.336, 26.536], ["Si", 3.408, 3.472, 26.536], ["Ni", 10.918, 5.337, 27.359], ["Ni", 14.141, 3.473, 27.359], ["Ni", 4.481, 1.608, 27.359], ["Ni", 14.133, 10.93, 27.359], ["Ni", 17.355, 9.066, 27.359], ["Ni", 7.696, 7.202, 27.359], ["Ni", 7.7, 3.473, 27.359], ["Ni", 10.922, 1.608, 27.359], ["Ni", 7.692, 10.93, 27.359], ["Ni", 10.914, 9.066, 27.359], ["Ni", 14.137, 7.202, 27.359], ["Ni", 4.477, 5.337, 27.359], ["Si", 11.992, 3.474, 28.181], ["Si", 2.332, 1.609, 28.181], ["Si", 11.984, 10.931, 28.181], ["Si", 15.206, 9.067, 28.181], ["Si", 5.547, 7.202, 28.181], ["Si", 8.769, 5.338, 28.181], ["Si", 8.773, 1.609, 28.181], ["Si", 18.425, 10.931, 28.181], ["Si", 8.765, 9.067, 28.181], ["Si", 11.988, 7.202, 28.181], ["Si", 15.21, 5.338, 28.181], ["Si", 5.551, 3.474, 28.181], ["Si", 10.01, 10.528, 14.948], ["Si", 15.35, 4.327, 14.861], ["Si", 14.866, 9.003, 14.862], ["Si", 7.61, 2.475, 15.012], ["Si", 6.386, 7.389, 14.933], ["Si", 12.03, 0.93, 14.947], ["Si", 10.838, 5.631, 15.417], ["Si", 7.341, 10.16, 14.978], ["Si", 12.884, 3.898, 14.988], ["Si", 11.669, 8.711, 15.044], ["Si", 4.791, 2.14, 15.171], ["Si", 16.607, 7.025, 14.837], ["Si", 9.355, 0.552, 14.892], ["Si", 8.149, 5.439, 14.963], ["Ti", 1.858, 1.639, 15.169], ["Ti", 13.842, 6.504, 15.026], ["Ti", 12.967, 11.136, 15.024], ["Ti", 5.401, 4.846, 14.999], ["Ti", 17.516, 9.539, 15.046], ["Ti", 10.294, 3.061, 14.885], ["Ti", 9.04, 7.971, 14.942], ["Si", 2.362, 2.909, 12.89], ["Si", 14.255, 7.758, 12.859], ["Si", 6.926, 1.314, 12.886], ["Si", 5.992, 6.117, 12.839], ["Si", 17.986, 10.882, 12.834], ["Si", 10.588, 4.531, 12.847], ["Si", 9.661, 9.293, 12.821], ["Si", 1.34, 0.306, 12.904], ["Si", 13.303, 5.12, 12.885], ["Si", 12.392, 9.827, 12.887], ["Si", 5.026, 3.453, 12.897], ["Si", 17.012, 8.312, 12.811], ["Si", 9.634, 1.861, 12.78], ["Si", 8.701, 6.605, 12.839], ["Ti", 12.414, 2.398, 12.873], ["Ti", 11.467, 7.173, 12.989], ["Ti", 4.149, 0.825, 12.96], ["Ti", 3.225, 5.608, 12.833], ["Ti", 15.171, 10.397, 12.818], ["Ti", 7.81, 3.96, 12.915], ["Ti", 6.901, 8.778, 12.83], ["Si", 3.191, 1.844, 10.766], ["Si", 15.116, 6.663, 10.747], ["Si", 7.767, 0.272, 10.735], ["Si", 6.865, 5.037, 10.759], ["Si", 5.945, 9.848, 10.736], ["Si", 11.461, 3.468, 10.756], ["Si", 10.565, 8.23, 10.772], ["Si", 13.375, 1.343, 10.761], ["Si", 12.436, 6.157, 10.771], ["Si", 11.514, 10.925, 10.787], ["Si", 4.19, 4.513, 10.756], ["Si", 16.118, 9.333, 10.722], ["Si", 8.767, 2.95, 10.741], ["Si", 7.861, 7.714, 10.739], ["Ti", 14.254, 3.998, 10.765], ["Ti", 13.329, 8.8, 10.736], ["Ti", 5.979, 2.393, 10.76], ["Ti", 5.055, 7.188, 10.724], ["Ti", 10.589, 0.79, 10.724], ["Ti", 9.661, 5.589, 10.727], ["Ti", 8.723, 10.394, 10.746], ["Si", 3.525, 3.534, 16.808], ["Si", 6.61, 1.619, 17.059], ["Si", 16.272, 10.893, 17.08], ["Si", 6.625, 9.053, 16.985], ["Si", 9.92, 7.206, 17.201], ["Si", 13.056, 5.296, 17.109], ["Si", 13.015, 1.561, 17.116], ["Si", 9.834, 10.908, 17.236], ["Si", 13.245, 8.968, 16.782], ["Si", 16.303, 7.148, 17.12], ["Si", 6.742, 5.359, 17.1], ["Si", 9.79, 3.547, 17.237], ["Ni", 4.548, 5.301, 17.889], ["Ni", 7.675, 3.435, 18.012], ["Ni", 10.898, 1.629, 17.926], ["Ni", 7.679, 10.93, 18.004], ["Ni", 10.991, 9.042, 18.001], ["Ni", 14.161, 7.167, 17.901], ["Ni", 14.181, 3.396, 17.856], ["Ni", 4.451, 1.661, 17.864], ["Ni", 14.075, 10.898, 17.848], ["Ni", 17.361, 9.054, 17.896], ["Ni", 7.749, 7.249, 17.943], ["Ni", 10.948, 5.363, 17.997], ["Si", 5.552, 3.46, 18.716], ["Si", 8.758, 1.564, 18.674], ["Si", 18.417, 10.928, 18.656], ["Si", 8.799, 9.087, 18.699], ["Si", 12.043, 7.21, 18.742], ["Si", 15.255, 5.281, 18.614], ["Si", 2.337, 1.594, 18.725], ["Si", 11.971, 10.952, 18.673], ["Si", 15.198, 9.057, 18.639], ["Si", 5.583, 7.2, 18.651], ["Si", 8.774, 5.347, 18.687], ["Si", 12.018, 3.462, 18.656], ["Si", 14.178, 3.453, 20.164], ["Si", 4.486, 1.625, 20.183], ["Si", 14.121, 10.912, 20.161], ["Si", 17.362, 9.056, 20.179], ["Si", 7.711, 7.222, 20.221], ["Si", 10.945, 5.349, 20.26], ["Si", 10.929, 1.611, 20.206], ["Si", 7.696, 10.93, 20.249], ["Si", 10.954, 9.06, 20.24], ["Si", 14.161, 7.189, 20.189], ["Si", 4.501, 5.32, 20.176], ["Si", 7.696, 3.443, 20.256], ["Ni", 15.23, 5.324, 21.018], ["Ni", 5.554, 3.466, 21.077], ["Ni", 8.786, 1.578, 21.046], ["Ni", 18.421, 10.927, 21.039], ["Ni", 8.794, 9.068, 21.068], ["Ni", 12.017, 7.2, 21.093], ["Ni", 12.026, 3.468, 21.031], ["Ni", 2.353, 1.605, 21.076], ["Ni", 11.986, 10.951, 21.049], ["Ni", 15.214, 9.066, 21.027], ["Ni", 5.554, 7.195, 21.035], ["Ni", 8.775, 5.33, 21.04], ["Si", 3.41, 3.474, 21.866], ["Si", 6.639, 1.605, 21.864], ["Si", 16.286, 10.913, 21.859], ["Si", 6.625, 9.064, 21.845], ["Si", 9.854, 7.195, 21.854], ["Si", 13.09, 5.329, 21.857], ["Si", 13.077, 1.601, 21.848], ["Si", 9.851, 10.932, 21.871], ["Si", 13.073, 9.077, 21.852], ["Si", 16.287, 7.197, 21.838], ["Si", 6.627, 5.336, 21.851], ["Si", 9.863, 3.458, 21.836]]}, "run_times": ["r²SCAN relaxation of a bulk crystal, in our DFT code, 2 runs (3 to 6 atoms): 9 to 16 s each on 16 vCPUs (AMD EPYC).", "r²SCAN relaxation of the bulk crystals on their common plane lattice, in our DFT code (3 atoms): 133 s on 16 vCPUs (Intel Xeon).", "search for the stack's forms with the learned potentials PET-MAD-XS and PET-MAD, 2 runs (249 atoms): 2,187 to 2,191 s each on 16 vCPUs (AMD EPYC).", "r²SCAN relaxation of the stack, in our DFT code, 7 runs (246 to 252 atoms): 503 to 4,117 s each on 32 vCPUs (AMD EPYC, Intel Xeon).", "r²SCAN single point of a strained bulk crystal, in our DFT code, 2 runs (3 to 6 atoms): 117 to 118 s each on 16 vCPUs (Intel Xeon).", "r²SCAN single point, in our DFT code, 3 runs (144 to 249 atoms): 55 to 205 s each on one H100.", "r²SCAN relaxation of one of the parted halves, in our DFT code (105 atoms): 169 s on 16 vCPUs (AMD EPYC).", "r²SCAN single point, in our DFT code (105 atoms): 1,159 s on 16 vCPUs (AMD EPYC).", "PBEsol relaxation of a bulk crystal, in our DFT code, 2 runs (3 to 6 atoms): 8 to 81 s each on 16 vCPUs (AMD EPYC, Intel Xeon).", "PBEsol single point, in our DFT code (105 atoms): 450 s on 16 vCPUs (AMD EPYC).", "RPBE relaxation of a bulk crystal, in our DFT code, 2 runs (3 to 6 atoms): 15 to 49 s each on 16 vCPUs (AMD EPYC, Intel Xeon).", "RPBE single point, in our DFT code (105 atoms): 510 s on 16 vCPUs (AMD EPYC).", "r²SCAN relaxation of one of the parted halves, in our DFT code (144 atoms): 14 s on one H100.", "PBEsol single point, in our DFT code, 2 runs (144 to 249 atoms): 29 to 51 s each on one H100.", "RPBE single point, in our DFT code, 2 runs (144 to 249 atoms): 33 to 78 s each on one H100.", "r²SCAN transmission in our DFT code, 2 runs (450 atoms): 640 to 641 s each on one H100.", "PBEsol transmission in our DFT code (450 atoms): 233 s on one H100.", "LAK transmission in our DFT code (450 atoms): 784 s on one H100."]}